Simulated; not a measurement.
{"material": "amorphous Sb₂₃Ag₁₅Ge₁₄Te₄₈", "family": "infrared chalcogenide glasses", "design": {"base": "Te", "second": "Sb", "second_percent": 23, "third": "Ge", "third_percent": 14, "fourth": "Ag", "fourth_percent": 15}, "nominal_atomic_percent": {"Ag": 15.0, "Ge": 14.0, "Sb": 23.0, "Te": 48.0}, "method": "The learned potential PET-MAD-S 1.6 cooled 6 melts of about 100 atoms (starting temperature 1100 to 1200 K) at 8.3 to 9.2 K/ps, under 1 GPa and with its pressure corrected to DFT's, to 45% of their starting temperature, and then to 300 K in a few ps. r²SCAN+rVV10 then relaxed each glass's atoms and volume at 0 K. The melts were cooled under a load, which was chosen to bring six trial glasses near their measured densities. So fast a quench leaves more disorder than a real glass has, and the composition may really crystallise or unmix. VASP then calculated the cells in r²SCAN+rVV10 at one k-point, without spin. A cell counts as relaxed if no force is over 0.15 eV/Å. A learned potential proposes how the ions follow a strain or a field, and directions in which it slides are pinned. That can leave one cell's modulus a fifth too high. The moduli are Voigt's averages, an upper bound. Neighbours are counted within 0.4 Å of the sum of their covalent radii but not across four-membered rings, and their means are over the atoms. The mean bond length averages each kind of bond's median. The formation energy is from the elements' crystals and molecules, whose runs had their own cutoff and k-meshes, with no correction. The electrons' responses are plain r²SCAN's. The spectrum is of independent electrons on a finer mesh, with the empty bands raised by HSE06's shift. Tauc's line is fitted where α is 100,000 to 400,000 per cm. The index is at 1550 nm, from that spectrum alone. The index leaves out the defects' absorption, below the Tauc gap or under 0.25 eV in r²SCAN. A nearly gapless cell's index can be a fifth from the others'.", "check_against_measurements": {"summary": "Against measurements on chalcogenide films and glasses, this method's mean error, and its root-mean-square error in a change, were: density 3% low and 4% (32 cases, and 1 with no value); Young's modulus 14% low and 20% (32 cases); index 7% high and 11% (18 cases); dielectric constant κ 4% high and 24% (8 cases, and 2 with no value); Tauc gap 22% low and 29% (27 cases). Over amorphous materials of all sorts, they were 1% high and 2% for 50 bond lengths, and 1% high and 13% for 53 coordination numbers. Between like materials the Tauc gap did no better than predicting no change. There were too few cases to judge dielectric constant κ. No formation energy or thermal conductivity was compared.", "properties": {"density": {"bar": "met", "least_change_taken_as_resolved": "10%"}, "Young's modulus": {"bar": "missed, with an error in a change of 20%, against a bar of 13% and 44% for predicting no change", "least_change_taken_as_resolved": "22%"}, "refractive index": {"bar": "missed, with an error in a change of 11%, against a bar of 3.5% and 22% for predicting no change", "least_change_taken_as_resolved": "13%"}, "mean bond length": {"bar": "missed, with an error in a change of 2.7% among films, against a bar of 2% and 22% for predicting no change", "least_change_taken_as_resolved": "4%"}, "mean coordination number": {"bar": "missed, with an error in a change of 13% (15% among films), against a bar of 10% and 69% for predicting no change", "least_change_taken_as_resolved": "17%"}}, "failed": {"Tauc gap, between like materials": "an error in a change of 29%, against a bar of 9% and 24% for predicting no change"}}, "remarks": ["Tauc's line is fitted to the cells' mean r²SCAN spectrum of independent electrons, raised by that much, where α is 100,000 to 400,000 cm⁻¹."], "density_g_per_cm3": {"mean": 6.23, "standard_error": 0.03, "cells": 6}, "youngs_modulus_gpa": {"mean": 28.723, "standard_error": 1.363, "cells": 6}, "refractive_index": {"mean": 5.06, "standard_error": 0.087, "cells": 4}, "tauc_gap_ev": {"mean": 0.443, "standard_error": 0.011, "cells": 4}, "mean_coordination": {"mean": 3.457, "standard_error": 0.034, "cells": 6}, "mean_bond_length_angstrom": {"mean": 2.827, "standard_error": 0.003, "cells": 6}, "formation_energy_ev_per_atom": {"mean": 0.029, "standard_error": 0.003, "cells": 6}, "reuss_lower_bound_on_youngs_modulus_gpa": 26.884, "neighbours": {"Ag": {"Ag": {"number": 0.756, "median_distance_angstrom": 2.928}, "Ge": {"number": 0.2, "median_distance_angstrom": 2.663}, "Sb": {"number": 0.311, "median_distance_angstrom": 2.926}, "Te": {"number": 3.522, "median_distance_angstrom": 2.839}}, "Ge": {"Ag": {"number": 0.214, "median_distance_angstrom": 2.663}, "Ge": {"number": 0.119, "median_distance_angstrom": 2.515}, "Sb": {"number": 0.583, "median_distance_angstrom": 2.727}, "Te": {"number": 2.702, "median_distance_angstrom": 2.715}}, "Sb": {"Ag": {"number": 0.203, "median_distance_angstrom": 2.926}, "Ge": {"number": 0.355, "median_distance_angstrom": 2.727}, "Sb": {"number": 0.783, "median_distance_angstrom": 2.937}, "Te": {"number": 2.022, "median_distance_angstrom": 2.89}}, "Te": {"Ag": {"number": 1.101, "median_distance_angstrom": 2.839}, "Ge": {"number": 0.788, "median_distance_angstrom": 2.715}, "Sb": {"number": 0.969, "median_distance_angstrom": 2.89}, "Te": {"number": 0.181, "median_distance_angstrom": 2.898}}}, "spectrum": {"note": "Near and below the gap it includes the defect states that so fast a quench leaves.", "photon_energy_ev": [0.4, 0.9, 1.4, 1.9, 2.4, 2.9, 3.4], "epsilon_2": [27.212, 10.519, 16.224, 20.147, 21.275, 19.366, 16.25]}, "notes_on_the_results": {"remarks": ["Cell 2 gave no response to a field. Its gap in r²SCAN is under 0.25 eV, which is too narrow for a finite field.", "Cell 3 gave no response to a field. Its gap in r²SCAN is under 0.25 eV, which is too narrow for a finite field.", "Cell 4 gave no response to a field. Its gap in r²SCAN is under 0.25 eV, which is too narrow for a finite field.", "HSE06's highest filled and lowest empty levels at Γ, which may be a defect's, lie 0.68, 0.52, 0.39, 0.22 eV apart in the cells. It puts the six levels on each side of the gap 0.25 eV further apart, on average, than r²SCAN does.", "The cells' own indices are 5.150, 5.114, 5.180, 4.795, and those cells' mean density is 6.245 g/cm³.", "These cells' mean spectrum absorbs at the index's wavelength (α is about 70,000 cm⁻¹), so that figure is the real part."]}, "run_times": ["melt and quench on the learned potential PET-MAD-S 1.6 (with VASP's single points, to correct its pressure), 6 runs (100 atoms): 4,669 to 4,781 s each on 4 vCPUs (AMD EPYC).", "r²SCAN+rVV10 relaxation in VASP, 6 runs (100 atoms): 673 to 1,951 s each on 16 vCPUs (AMD EPYC).", "r²SCAN response to a field in VASP (100 atoms): 4,956 s on 16 vCPUs (AMD EPYC).", "r²SCAN+rVV10 force constants in VASP (100 atoms): 656 s on 16 vCPUs (Intel Xeon).", "r²SCAN+rVV10 elastic constants in VASP, 6 runs (100 atoms): 1,015 to 3,693 s each on 16 vCPUs (AMD EPYC, Intel Xeon).", "HSE06 levels in VASP, 4 runs (100 atoms): 221 to 337 s each on 16 vCPUs (AMD EPYC, Intel Xeon).", "r²SCAN optical spectrum in VASP, 4 runs (100 atoms): 694 to 2,692 s each on 16 vCPUs (AMD EPYC).", "r²SCAN response to a field in VASP, with no result, 3 runs: 73 to 126 s each on 16 vCPUs (AMD EPYC, Intel Xeon)."]}